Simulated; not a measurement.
{"formula": "C16H12N8PdPtS4", "space_group": "C2/m", "property": "spin–orbit splittings at the band edges", "method": {"name": "r²SCAN with spin–orbit coupling", "program": "dft", "known_error": "In our tests on 11 semiconductors with no atom heavier than tellurium, r²SCAN's split-off energies were typically 5% under the measured ones (in Carrier and Wei, arXiv:cond-mat/0403409), while its gaps are usually too narrow, and its spin splittings have had only one test against measurement (Sakano et al., arXiv:1205.3005)."}, "notes": ["The bands, and so the gap, were made self-consistent with spin–orbit coupling, with no atom moved.", "The crystal has an inversion, which with time reversal keeps every level twofold, so no band's spins are split.", "Coordinates of k are in the reciprocal axes of the conventional cell."], "caution": "The crystal's structure or ground state is in some doubt; see the notes after the results.", "values": {"r²SCAN_gap_without_the_coupling_eV": 1.49, "r²SCAN_gap_with_the_coupling_eV": 1.48, "valence_top_at": "zone-boundary point k = (1, 0, 0)", "conduction_bottom_at": "zone-boundary point k = (0.5, 0.5, 0)", "valence_spin_splitting_meV": 0, "valence_spin_splitting_coefficient_α_eV_Å": 0, "conduction_spin_splitting_meV": 0, "conduction_spin_splitting_coefficient_α_eV_Å": 0}, "structure": {"cell": {"a": 19.835, "b": 6.393, "c": 9.002, "beta": 92.97}, "sites": [["Pd", "2a", 0, 0, 0], ["Pt", "2b", 0, 0.5, 0], ["C", "4i", 0.1223, 0, 0.2376], ["C", "4i", 0.1539, 0, 0.1044], ["C", "4i", 0.1604, 0, 0.3741], ["C", "4i", 0.225, 0, 0.1055], ["C", "4i", 0.2952, 0, 0.7527], ["C", "4i", 0.3807, 0, 0.4137], ["C", "4i", 0.4123, 0, 0.888], ["C", "4i", 0.4519, 0, 0.1849], ["N", "4i", 0.1902, 0, 0.4889], ["N", "4i", 0.2836, 0, 0.1081], ["N", "4i", 0.3604, 0, 0.8243], ["N", "4i", 0.4225, 0, 0.2918], ["H", "4i", 0.2989, 0, 0.6329], ["H", "4i", 0.4123, 0, 0.5168], ["H", "8j", 0.1508, 0.3599, 0.5921], ["H", "8j", 0.2322, 0.3615, 0.2143], ["S", "4i", 0.0353, 0, 0.2487], ["S", "4i", 0.1108, 0, 0.9329]], "relaxed_in": "r²SCAN+rVV10", "starting_structure": "a measured one from the Crystallography Open Database"}, "ground_state": {"method": "r²SCAN+rVV10", "program": "dft", "energy_above_hull_meV_per_atom": 377, "magnetic_order": "none"}, "notes_on_the_results": {"notes": ["Without the coupling, neither edge is a threefold level that lies clear of the other bands, so no split-off energy is given.", "The remaining notes are on the crystal's structure and ground state.", "Its volume ends 5% smaller than in the measured structure from which it began. The calculation leaves out thermal and zero-point expansion.", "In our tests on crystals of molecules, so narrow a gap in r²SCAN+rVV10 was typically 25 to 40% narrower than HSE06's."]}, "run_times": {"this_property": ["r²SCAN single point (42 atoms, 16 k-points): 34 s on 4 vCPUs (Intel Xeon).", "r²SCAN single point (42 atoms, 72 k-points): 26 s on 16 vCPUs (Intel Xeon).", "r²SCAN single point with band energies, 2 runs (42 atoms, 16 k-points): 10 s (bands at 37 k-points) and 25 s (bands at 63 k-points) on 16 vCPUs (Intel Xeon).", "r²SCAN+SOC single point with band energies (42 atoms, 16 k-points, with a search for the band edges over many further k-points): 35 s on 16 vCPUs (Intel Xeon).", "Together these used 28 vCPU-minutes."]}}